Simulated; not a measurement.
{"formula": "In2Te3", "space_group": "I4_1md", "property": "Seebeck coefficient against doping and temperature", "of": {"carriers": "holes"}, "method": {"name": "Boltzmann equation at a constant relaxation time, on HSE06's bands with spin–orbit coupling, as our own script fitted them to its levels and r²SCAN's", "program": "The DFT code and BoltzTraP2 26.3.1", "known_error": "In our only tests with gaps over 1 eV in r²SCAN, on three oxides and TiCoSb, whose gaps reach 2.2 eV, it fell short of all 14 measured coefficients, typically by a third."}, "notes": ["BoltzTraP2 interpolated the bands from 129 k-points that symmetry leaves distinct, and misses further points near the edges by about 1 meV.", "Each mass is that of one parabolic band with as many holes and the same conductivity or Seebeck coefficient.", "The values without an axis are for grains of all orientations side by side.", "While one sign of carrier conducts, the coefficient depends on how the relaxation time changes with energy, and not on its length. The second set of values has scattering in proportion to the density of states, which in doped crystals missed measurements by more, nearly always falling short, and sometimes had the wrong sign.", "Doping only moves the Fermi level in the static crystal's bands, which is crude at 10²¹ per cm³. Phonon drag and polarons are left out, and whether the crystal can be so doped or so heated isn't calculated.", "The remaining notes are on the crystal's structure and ground state.", "The gap in r²SCAN+rVV10 is typically 20 to 30% too narrow, by our tests.", "With spin–orbit coupling a gap in r²SCAN+rVV10 is usually too narrow, so it needn't be nearer the real one than the gap without."], "caution": "Some of these results are doubtful; see the notes after them.", "structure": {"cell": {"a": 8.071, "c": 12.424}, "sites": [["In", "8b", 0, 0.2342, 0], ["Te", "4a", 0, 0, 0.6119], ["Te", "8b", 0, 0.2385, 0.2251]], "relaxed_in": "r²SCAN+rVV10", "starting_structure": "a calculated one from the Alexandria database"}, "values": {"net_doping_per_cm3": [1e+18, 1e+19, 1e+20, 1e+21], "seebeck_coefficient_microvolt_per_K": {"300 K": [384, 199, 80, 34], "600 K": [509, 316, 160, 66], "900 K": [594, 398, 221, 90]}, "seebeck_coefficient_with_scattering_by_density_of_states_microvolt_per_K": {"300 K": [312, 130, 19, 3], "600 K": [416, 223, 67, 11], "900 K": [487, 291, 117, 20]}, "seebeck_coefficient_by_axis_microvolt_per_K": {"a": {"300 K": [381, 196, 76, 37], "600 K": [504, 311, 156, 71], "900 K": [591, 395, 220, 95]}, "c": {"300 K": [404, 220, 99, 24], "600 K": [537, 343, 178, 46], "900 K": [609, 412, 227, 65]}}, "conductivity_over_relaxation_time_1e18_per_ohm_m_s": {"300 K": [0.063, 0.59, 4.0, 27], "600 K": [0.046, 0.45, 3.7, 26], "900 K": [0.037, 0.36, 3.3, 24]}, "conductivity_over_relaxation_time_by_axis_1e18_per_ohm_m_s": {"a": {"300 K": [0.083, 0.77, 5.1, 33], "600 K": [0.059, 0.57, 4.6, 32], "900 K": [0.046, 0.46, 4.1, 30]}, "c": {"300 K": [0.022, 0.22, 1.9, 15], "600 K": [0.02, 0.2, 1.9, 14], "900 K": [0.018, 0.18, 1.7, 12]}}, "undoped_seebeck_coefficient_microvolt_per_K": {"900 K": -103}, "undoped_seebeck_coefficient_with_scattering_by_density_of_states_microvolt_per_K": {"900 K": 427}, "undoped_seebeck_coefficient_by_axis_microvolt_per_K": {"a": {"900 K": 8}, "c": {"900 K": -451}}, "undoped_conductivity_over_relaxation_time_1e18_per_ohm_m_s": {"900 K": 0.0002}, "undoped_conductivity_over_relaxation_time_by_axis_1e18_per_ohm_m_s": {"a": {"900 K": 0.00022}, "c": {"900 K": 0.00014}}, "undoped_carriers_of_each_sign_per_cm3": {"900 K": 2500000000000000.0}, "fermi_level_below_the_valence_band_top_eV": {"300 K": [-0.05, 0.02, 0.13, 0.39], "600 K": [-0.17, -0.05, 0.1, 0.37], "900 K": [-0.33, -0.15, 0.05, 0.35]}, "conductivity_mass_in_electron_masses": {"300 K": [0.45, 0.48, 0.7, 1.0], "600 K": [0.61, 0.63, 0.76, 1.1], "900 K": [0.76, 0.77, 0.85, 1.2]}, "seebeck_mass_in_electron_masses": {"300 K": [0.43, 0.44, 0.6, 1.2], "600 K": [0.56, 0.58, 0.72, 1.1], "900 K": [0.72, 0.74, 0.83, 1.1]}, "highest_power_factor_over_relaxation_time_1e10_W_per_m_K2_s": {"300 K": 4.0, "600 K": 13, "900 K": 22}, "doping_at_that_power_factor_per_cm3": {"300 K": 5e+20, "600 K": 5e+20, "900 K": 5e+20}, "seebeck_coefficient_at_that_power_factor_microvolt_per_K": {"300 K": 52, "600 K": 91, "900 K": 125}, "with_a_coefficient_of_at_least_100_microvolt_per_K": {"highest_power_factor_over_relaxation_time_1e10_W_per_m_K2_s": {"300 K": 2.6, "600 K": 13}, "doping_at_that_power_factor_per_cm3": {"300 K": 3e+19, "600 K": 4e+20}, "seebeck_coefficient_at_that_power_factor_microvolt_per_K": {"300 K": 126, "600 K": 101}}, "gap_of_these_bands_eV": 1.67}, "ground_state": {"method": "r²SCAN+rVV10", "program": "dft", "energy_above_hull_meV_per_atom": 39, "magnetic_order": "none"}, "notes_on_the_results": {"notes": ["The bands are r²SCAN's, corrected by a fit to HSE06's own levels at 34 k-points. Near the edges the fit misses a point that is left out of it by about 7 meV, on average.", "The bands have a gap of 1.67 eV, against a gap of 1.31 eV in r²SCAN with spin–orbit coupling.", "Within 0.3 eV of their top, the valence bands have maxima at Γ (one valley) and at Γ (one valley, 0.20 eV lower).", "The undoped values hang on the gap, and the coefficient above all on the assumption that electrons and holes have the same relaxation time. At 900 K the two sets disagree even in its sign, so the bands alone don't settle it. At 900 K they hold only for a perfect crystal, since a real one's defects can outnumber so few carriers. At 900 K the coefficient can be tens of μV/K off, since the sums count no state over 18 kT from the Fermi level. At 300 and 600 K the gap is too wide for the sums to give them.", "The highest power factor is sought among the dopings of 10¹⁷ to 10²¹ per cm³ that give the coefficient the carriers' own sign, and leave the Fermi level within 0.5 eV of the gap. At 300 and 600 K its coefficient is under 100 μV/K in size, so the carriers' own conduction of heat would leave a poor thermoelectric.", "The remaining notes are on the crystal's structure and ground state.", "The crystal lies 39 meV per atom above another structure of this formula, one from our own calculations in space group Cc."]}, "run_times": {"this_property": ["r²SCAN single point, 2 runs (10 atoms): 11 s (3×3×3 k-mesh) and 19 s (5×5×5 k-mesh) on 4 vCPUs (AMD EPYC).", "r²SCAN single point with band energies, 2 runs (10 atoms, 3×3×3 k-mesh): 14 s (bands at 8 k-points) and 30 s (bands at 37 k-points) on 4 vCPUs (AMD EPYC).", "r²SCAN+SOC single point with band energies, 3 runs (10 atoms, 3×3×3 k-mesh): from 20 s (bands at 18 k-points) to 73 s (bands at 81 k-points) on 16 vCPUs (AMD EPYC), summing to 2.4 min.", "r²SCAN+SOC single point with band energies (10 atoms, 3×3×3 k-mesh, bands at 4 k-points): 26 s on 4 vCPUs (AMD EPYC).", "Gaussian-process model of a hybrid's correction to the bands, 3 runs: 1 to 2 s each on 4 vCPUs (AMD EPYC), summing to 5 s.", "HSE06+SOC single point with band energies, 2 runs (10 atoms, 2×2×2 k-mesh, light settings): 3.4 min (bands at 12 k-points) and 4.6 min (bands at 18 k-points) on 16 vCPUs (AMD EPYC).", "BoltzTraP2, band interpolation and Boltzmann transport (10 atoms, 16 bands, 129 irreducible k-points): 4 s on 4 vCPUs (AMD EPYC).", "BoltzTraP2, band interpolation and search for valleys (10 atoms, 16 bands, 129 irreducible k-points): 2 s on 4 vCPUs (AMD EPYC).", "Together these used 2.9 vCPU-hours."]}}